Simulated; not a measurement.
{"material": "amorphous Ge₄₉Se₂₉Te₁₇S₅", "family": "selector and phase-change alloys", "design": {"base": "Ge", "second": "S", "second_percent": 5, "third": "Te", "third_percent": 17, "fourth": "Se", "fourth_percent": 29}, "nominal_atomic_percent": {"Ge": 49.0, "S": 5.0, "Se": 29.0, "Te": 17.0}, "method": "A learned potential (a NEP) cooled 6 melts of about 100 atoms (starting temperature 1200 K) at 0.7 K/ps, under 0.3 GPa, and another, PET-MAD, annealed them. r²SCAN+rVV10 then relaxed each glass's atoms and volume at 0 K. The melts were cooled under a load, which was chosen to bring six trial glasses near their measured densities. So fast a quench leaves more disorder than a real glass has, and the composition may really crystallise or unmix. VASP then calculated the cells in r²SCAN+rVV10 at one k-point, without spin. A cell counts as relaxed if no force is over 0.15 eV/Å. A learned potential proposes how the ions follow a strain or a field, and directions in which it slides are pinned. That can leave one cell's modulus a fifth too high. The moduli are Voigt's averages, an upper bound. Neighbours are counted within 0.4 Å of the sum of their covalent radii but not across four-membered rings, and their means are over the atoms. The mean bond length averages each kind of bond's median. The formation energy is from the elements' crystals and molecules, whose runs had their own cutoff and k-meshes, with no correction. The electrons' responses are plain r²SCAN's. The spectrum is of independent electrons on a finer mesh, with the empty bands raised by HSE06's shift. Tauc's line is fitted where α is 100,000 to 400,000 per cm. The index is at 1550 nm, from that spectrum alone. The index leaves out the defects' absorption, below the Tauc gap or under 0.25 eV in r²SCAN. A nearly gapless cell's index can be a fifth from the others'.", "check_against_measurements": {"summary": "Against measurements on chalcogenide films and glasses, this method's mean error, and its root-mean-square error in a change, were: density 3% low and 4% (32 cases, and 1 with no value); Young's modulus 14% low and 20% (32 cases); index 7% high and 11% (18 cases); dielectric constant κ 4% high and 24% (8 cases, and 2 with no value); Tauc gap 22% low and 29% (27 cases). Over amorphous materials of all sorts, they were 1% high and 2% for 50 bond lengths, and 1% high and 13% for 53 coordination numbers. Between like materials the Tauc gap did no better than predicting no change. There were too few cases to judge dielectric constant κ. No formation energy or thermal conductivity was compared.", "properties": {"density": {"bar": "met", "least_change_taken_as_resolved": "10%"}, "Young's modulus": {"bar": "missed, with an error in a change of 20%, against a bar of 13% and 44% for predicting no change", "least_change_taken_as_resolved": "22%"}, "refractive index": {"bar": "missed, with an error in a change of 11%, against a bar of 3.5% and 22% for predicting no change", "least_change_taken_as_resolved": "13%"}, "mean bond length": {"bar": "missed, with an error in a change of 2.7% among films, against a bar of 2% and 22% for predicting no change", "least_change_taken_as_resolved": "4%"}, "mean coordination number": {"bar": "missed, with an error in a change of 13% (15% among films), against a bar of 10% and 69% for predicting no change", "least_change_taken_as_resolved": "17%"}}, "failed": {"Tauc gap, between like materials": "an error in a change of 29%, against a bar of 9% and 24% for predicting no change"}}, "remarks": ["Tauc's line is fitted to the cells' mean r²SCAN spectrum of independent electrons, raised by that much, where α is 100,000 to 400,000 cm⁻¹."], "caution": "Some of these results are doubtful; see the notes after them.", "density_g_per_cm3": {"mean": 4.991, "standard_error": 0.025, "cells": 6}, "youngs_modulus_gpa": {"mean": 30.526, "standard_error": 1.778, "cells": 6}, "refractive_index": {"mean": 4.082, "standard_error": 0.121, "cells": 4}, "static_dielectric_constant": {"mean": 23.68, "standard_error": 0.092, "cells": 2}, "tauc_gap_ev": {"mean": 0.54, "standard_error": 0.097, "cells": 4}, "mean_coordination": {"mean": 2.997, "standard_error": 0.027, "cells": 6}, "mean_bond_length_angstrom": {"mean": 2.562, "standard_error": 0.008, "cells": 6}, "formation_energy_ev_per_atom": {"mean": -0.064, "standard_error": 0.002, "cells": 6}, "reuss_lower_bound_on_youngs_modulus_gpa": 27.49, "neighbours": {"Ge": {"Ge": {"number": 0.932, "median_distance_angstrom": 2.548}, "S": {"number": 0.255, "median_distance_angstrom": 2.36}, "Se": {"number": 1.463, "median_distance_angstrom": 2.501}, "Te": {"number": 0.874, "median_distance_angstrom": 2.73}}, "S": {"Ge": {"number": 2.5, "median_distance_angstrom": 2.36}}, "Se": {"Ge": {"number": 2.471, "median_distance_angstrom": 2.501}}, "Te": {"Ge": {"number": 2.52, "median_distance_angstrom": 2.73}}}, "spectrum": {"note": "Near and below the gap it includes the defect states that so fast a quench leaves.", "photon_energy_ev": [0.5, 1.0, 1.5, 2.0, 2.5, 3.0, 3.5], "epsilon_2": [3.701, 4.828, 7.775, 9.496, 10.988, 12.767, 13.371]}, "notes_on_the_results": {"remarks": ["Cell 1 gave no response to a field. The electrons didn't reach self-consistency.", "Cell 2 gave no response to a field. Its gap in r²SCAN is under 0.25 eV, which is too narrow for a finite field.", "Cell 4's response to a field is kept, but is doubtful. Its gap in r²SCAN is under 0.25 eV on the spectrum's finer mesh, and defect levels often inflate such a cell's ε∞, which here is 14.9.", "Where a cell's gap on that mesh is over 0.25 eV, ε∞ is 13.4.", "HSE06's highest filled and lowest empty levels at Γ, which may be a defect's, lie 0.88, 0.62, 0.79, 0.60 eV apart in the cells. It puts the six levels on each side of the gap 0.31 eV further apart, on average, than r²SCAN does.", "The cells' own indices are 4.186, 4.247, 4.209, 3.695, and those cells' mean density is 5.010 g/cm³.", "These cells' mean spectrum absorbs at the index's wavelength (α is about 40,000 cm⁻¹), so that figure is the real part."]}, "run_times": ["melt and quench on a learned NEP in LAMMPS, and an anneal on PET-MAD-S 1.6, 6 runs (100 atoms): 1,076 to 2,203 s each on 4 vCPUs (AMD EPYC).", "r²SCAN+rVV10 relaxation in VASP, 6 runs (100 atoms): 280 to 1,771 s each on 16 vCPUs (AMD EPYC, Intel Xeon).", "r²SCAN response to a field in VASP, with no result, 2 runs: 105 to 7,357 s each on 16 vCPUs (AMD EPYC).", "r²SCAN+rVV10 elastic constants in VASP, 6 runs (100 atoms): 533 to 978 s each on 16 vCPUs (AMD EPYC, Intel Xeon).", "HSE06 levels in VASP, 4 runs (100 atoms): 182 to 233 s each on 16 vCPUs (AMD EPYC, Intel Xeon).", "r²SCAN optical spectrum in VASP, 4 runs (100 atoms): 315 to 833 s each on 16 vCPUs (AMD EPYC, Intel Xeon).", "r²SCAN response to a field in VASP, 2 runs (100 atoms): 2,011 to 2,682 s each on 16 vCPUs (AMD EPYC).", "r²SCAN+rVV10 force constants in VASP, 2 runs (100 atoms): 582 to 857 s each on 16 vCPUs (AMD EPYC, Intel Xeon)."]}